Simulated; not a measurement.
{"formula": "BaFeCr2O8", "space_group": "P-1", "property": "refractive index and optical absorption", "method": {"name": "r²SCAN+U by independent particles, moved to HSE06's gap, without excitons, local fields, phonons or spin–orbit coupling", "program": "dft", "known_error": "We have no test on magnets, and in our tests on 54 other crystals with direct gaps over 1.2 eV, it missed the refractive index measured below the gap by 3% on average."}, "notes": ["In a magnet one shift for all transitions is crude, and those within an ion's own shell, which colour many such crystals, are missing.", "The onsets share the error of HSE06's gap. In our tests on 44 magnetic insulators of 3d metals, HSE06 missed the measured gap, mostly an edge of absorption, by 0.7 eV on average, and was usually too wide.", "The remaining notes are on the crystal's structure and ground state.", "In our tests on oxides, the gap in r²SCAN with a U missed measured ones by 0.5 eV on average, and was about as often too wide as too narrow.", "r²SCAN+U can choose the wrong magnetic order, or give one to a crystal that really has none.", "With a U, an order of the d orbitals can distort a crystal far more than it really does."], "caution": "Some of these results are doubtful; see the notes after them.", "values": {"refractive_index_at_long_wavelengths": 2.27, "electronic_permittivity": 5.18, "refractive_index_at_589_nm": 1.56, "refractive_index_at_589_nm_by_polarisation": {"at 42° from a": 0.95, "at 49° from c": 1.59, "at 42° from b": 2.12}, "birefringence_at_long_wavelengths": 0.242, "birefringence_at_589_nm": 1.17, "abbe_number": null, "onset_of_direct_absorption_at_1_per_μm_eV": 1.63, "onset_above_band_gap_eV": 0.03, "onset_of_direct_absorption_at_10_per_μm_eV": 1.68, "direct_absorption_at_589_nm_per_μm": 4.9, "efficiency_of_an_ideal_solar_cell_0.5_μm_thick_by_direct_absorption_percent": 18.2}, "structure": {"cell": {"a": 5.348, "b": 5.36, "c": 7.268, "alpha": 89.33, "beta": 89.89, "gamma": 60.19}, "sites": [["Ba", "1a", 0, 0, 0], ["Fe", "1b", 0, 0, 0.5], ["Cr", "2i", 0.3316, 0.3373, 0.747], ["O", "2i", 0.1033, 0.2374, 0.6767], ["O", "2i", 0.2294, 0.6699, 0.6789], ["O", "2i", 0.3335, 0.3301, 0.9716], ["O", "2i", 0.3407, 0.8882, 0.3227]], "relaxed_in": "r²SCAN+U (U = 2.5 eV on Fe and 1 eV on Cr)", "starting_structure": "a calculated one from the Alexandria database"}, "ground_state": {"method": "r²SCAN+U", "program": "dft", "energy_above_hull_meV_per_atom": 56, "magnetic_order": "antiferromagnetic", "kind_of_order_is_decided_in_this_method": false}, "notes_on_the_results": {"notes": ["Every transition is moved up by 0.52 eV, which makes the least direct gap 1.63 eV, as in HSE06. The band gap in HSE06 is 1.60 eV, and without phonons nothing is absorbed between the two.", "The transition across r²SCAN+U's least direct gap is weak: its Kane energy 2|p|²/m is 0.03 eV, as a mean over polarisations. No transition at that point up to 3.0 eV higher has a mean Kane energy of 1 eV. But absorption is strong just above that gap, so the transition across the least direct gap doesn't describe the edge.", "Some polarisation reaches 1 per μm at 1.63 eV, and at 1.82 eV all of them do, a spread of 0.19 eV. The first polarisation lies at 49° from c and the last at 49° from c, 84° apart.", "Up to 9 eV, the mean ε₂, smoothed by 0.1 eV, has 6 peaks, of which the lowest in energy and the most prominent are 4.4 at 1.8 eV, 3.7 at 3.4 eV, 5.3 at 4.1 eV and 5.3 at 5.2 eV.", "Light of 589 nm lies above the direct gap, so the index there is the real part of a complex one, which we haven't tested and which can change fast with the wavelength. The mean index rises by 0.1616 from 656 to 486 nm, for an Abbe number of 3.6, which doesn't count, since the crystal absorbs at or near those wavelengths.", "The mean indices, the absorption, its onsets and the efficiency are from n and k averaged over the three principal polarisations, whose permittivities are the eigenvalues of the complex tensor. The electronic permittivity is the mean of those eigenvalues in the static limit, and so needn't be the mean index squared. At 589 nm the three polarisations have indices of 0.98, 1.58 and 2.12, and coefficients 4πk/λ of 5.5, 8.2 and 1.2 per μm. The principal polarisations aren't all linear here, so their indices differ from those of linear ones, which give the birefringence. The onsets that are given for single polarisations are for linear ones, which needn't be these. Where the polarisations differ much, a real film or powder can be far from their mean, depending on its grains' size and orientation.", "Sunlight (AM1.5G) offers 25.5 mA/cm² above the band gap of 1.60 eV, of which a film 500 nm thick on a mirror, with no reflection at its front, absorbs 15.3. With only the radiative loss of a perfect absorber with that gap, a film's efficiency would be 18.2%.", "The remaining notes are on the crystal's structure and ground state.", "The crystal's relaxation began in space group P-3m1 with 12 atoms in the primitive cell, and didn't keep that symmetry."]}, "run_times": {"this_property": ["HSE06 single point with band energies (24 atoms, 24 k-points, bands at 5 k-points, spin-polarised): 2.0 min on 16 vCPUs (AMD EPYC).", "r²SCAN+U single point with independent-particle optics, 2 runs (24 atoms, 128 k-points, spin-polarised): 97 s (1 k-point for the optics, 72 empty bands) and 54 min (116 empty bands, k·p interpolation between the k-points) on 16 vCPUs (AMD EPYC).", "Together these used 15 vCPU-hours."]}}